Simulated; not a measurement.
{"formula": "HgCdS2", "space_group": "Pna2_1", "property": "Seebeck coefficient against doping and temperature", "of": {"carriers": "electrons"}, "method": {"name": "Boltzmann equation at a constant relaxation time, on r²SCAN's bands with spin–orbit coupling and without rVV10", "program": "The DFT code and BoltzTraP2 26.3.1", "known_error": "In our tests on 18 doped crystals with gaps under 1 eV in r²SCAN, it missed 76 measured coefficients by 24 μV/K in the median, and nine in ten by under 100. Our checks add no k-points between the lines that a note describes, so a value can occasionally be off by several times what they show, above all where many bands cross near an edge, as in a supercell."}, "notes": ["Each mass is that of one parabolic band with as many electrons and the same conductivity or Seebeck coefficient. Those are of the electrons alone, and count the undoped crystal's own among them.", "The values without an axis are for grains of all orientations side by side.", "While one sign of carrier conducts, the coefficient depends on how the relaxation time changes with energy, and not on its length. The second set of values has scattering in proportion to the density of states, which in doped crystals missed measurements by more, nearly always falling short, and sometimes had the wrong sign.", "The highest power factor is sought among the dopings of 10¹⁷ to 10²¹ per cm³ that give the coefficient the carriers' own sign, and leave the Fermi level within 0.5 eV of the gap.", "Doping only moves the Fermi level in the static crystal's bands, which is crude at 10²¹ per cm³. Phonon drag and polarons are left out, and whether the crystal can be so doped or so heated isn't calculated.", "The remaining notes are on the crystal's structure and ground state.", "Without spin–orbit coupling, a narrow gap in r²SCAN+rVV10 of a compound of Sb, Te, Hg or Tl can be too wide as well as too narrow."], "caution": "Some of these results are doubtful; see the notes after them.", "values": {"net_doping_per_cm3": [1e+18, 1e+19, 1e+20, 1e+21], "seebeck_coefficient_microvolt_per_K": {"300 K": [-201, -67, null, null], "600 K": [-293, -126, null, null], "900 K": [-332, -174, -64, null]}, "seebeck_coefficient_with_scattering_by_density_of_states_microvolt_per_K": {"300 K": [null, -31, null, null], "600 K": [-231, null, null, null], "900 K": [-275, -107, -11, null]}, "seebeck_coefficient_by_axis_microvolt_per_K": {"a": {"300 K": [-200, -67, null, null], "600 K": [-292, -126, null, null], "900 K": [-330, -173, -64, null]}, "b": {"300 K": [null, null, null, null], "600 K": [null, -126, null, null], "900 K": [-331, -174, -64, null]}, "c": {"300 K": [-201, -68, null, null], "600 K": [-294, -127, null, null], "900 K": [-334, -175, -65, null]}}, "conductivity_over_relaxation_time_1e18_per_ohm_m_s": {"300 K": [0.26, 2.2, null, null], "600 K": [0.23, 2.0, null, null], "900 K": [0.23, 1.9, 12, null]}, "conductivity_over_relaxation_time_by_axis_1e18_per_ohm_m_s": {"a": {"300 K": [0.26, 2.1, null, null], "600 K": [0.23, 2.0, null, null], "900 K": [0.22, 1.8, 12, null]}, "b": {"300 K": [null, 2.1, null, null], "600 K": [null, 2.0, null, null], "900 K": [0.22, 1.8, 12, null]}, "c": {"300 K": [0.27, 2.3, null, null], "600 K": [0.24, 2.1, null, null], "900 K": [0.24, 2.0, 13, null]}}, "undoped_seebeck_coefficient_microvolt_per_K": {"600 K": -489, "900 K": -315}, "undoped_seebeck_coefficient_with_scattering_by_density_of_states_microvolt_per_K": {"600 K": -578, "900 K": -372}, "undoped_seebeck_coefficient_by_axis_microvolt_per_K": {"a": {"600 K": -477, "900 K": -308}, "b": {"600 K": null, "900 K": -311}, "c": {"600 K": -508, "900 K": -325}}, "undoped_conductivity_over_relaxation_time_1e18_per_ohm_m_s": {"600 K": 0.0042, "900 K": 0.079}, "undoped_conductivity_over_relaxation_time_by_axis_1e18_per_ohm_m_s": {"a": {"600 K": 0.0041, "900 K": 0.078}, "b": {"600 K": null, "900 K": 0.078}, "c": {"600 K": 0.0043, "900 K": 0.082}}, "undoped_carriers_of_each_sign_per_cm3": {"600 K": 1.6e+16, "900 K": 3.4e+17}, "fermi_level_above_the_conduction_band_bottom_eV": {"300 K": [0.02, 0.15, null, null], "600 K": [-0.04, 0.13, null, null], "900 K": [-0.11, 0.1, 0.49, null]}, "conductivity_mass_in_electron_masses": {"300 K": [0.11, 0.13, null, null], "600 K": [0.12, 0.14, null, null], "900 K": [0.14, 0.15, 0.23, null]}, "seebeck_mass_in_electron_masses": {"300 K": [0.097, 0.11, null, null], "600 K": [0.1, 0.11, null, null], "900 K": [0.11, 0.12, 0.16, null]}, "highest_power_factor_over_relaxation_time_1e10_W_per_m_K2_s": {"300 K": 1.2, "600 K": 3.2, "900 K": 6.0}, "doping_at_that_power_factor_per_cm3": {"300 K": 3e+18, "600 K": 9e+18, "900 K": 2e+19}, "seebeck_coefficient_at_that_power_factor_microvolt_per_K": {"300 K": -132, "600 K": -131, "900 K": -130}, "gap_of_these_bands_eV": 0.72}, "structure": {"cell": {"a": 7.2, "b": 8.304, "c": 6.777}, "sites": [["Hg", "4a", 0.0834, 0.1245, 0], ["Cd", "4a", 0.0838, 0.6245, 0.0002], ["S", "4a", 0.0821, 0.6237, 0.6261], ["S", "4a", 0.0844, 0.1269, 0.6224]], "relaxed_in": "r²SCAN+rVV10", "starting_structure": "a calculated one from the Alexandria database"}, "ground_state": {"method": "r²SCAN+rVV10", "program": "dft", "energy_above_hull_meV_per_atom": 25, "magnetic_order": "none"}, "notes_on_the_results": {"notes": ["The undoped crystal's own electrons and holes change the coefficient by 10 μV/K or more up to 10¹⁸ per cm³ at 900 K, and the second set's often at heavier doping and lower temperature too. Those values hang on the gap, and on giving electrons and holes the same relaxation time. r²SCAN usually makes a gap too narrow. HSE06 gives these bands a gap of 1.33 eV.", "The bands have a gap of 0.72 eV, against a gap of 0.75 eV without spin–orbit coupling.", "Within 0.3 eV of their bottom, the conduction bands have minima at Γ (one valley).", "The sums count the calculated bands' states within 1.2 eV of the band edges, with BoltzTraP2's limit on the Fermi function's argument (fd._FD_XMAX) set to 60. For the second set, our script finds the mean squared velocity at each energy in bins of 0.005 meV, on up to eight randomly shifted k-meshes.", "BoltzTraP2 interpolated the bands from 433 k-points that symmetry leaves distinct, and misses further points near the edges by about 1 meV. The crystal's lattice planes lie up to 8.3 Å apart, so each k-point near a band edge was put on a line of 12 across the zone, at right angles to those planes. As a check, the sums were repeated with lines of half as many, and with a Fourier series that is smoother from one line to the next, each time with other random shifts. That changes the given tables of Seebeck coefficients and conductivities by 5% or less, with a coefficient's size taken as at least 86 μV/K and at most 500. Any that it changes by over 5%, or doesn't give, is null, as is an axis's coefficient wherever its conductivity is. So is any mass or power factor that rests on one, or itself changes by over 10%, or whose best doping isn't settled.", "The undoped values hang on the gap, and the coefficient above all on the assumption that electrons and holes have the same relaxation time. At 600 K they hold only for a perfect crystal, since a real one's defects can outnumber so few carriers. At 300 K so few carriers cross the gap that they aren't given.", "A Seebeck coefficient is also null where the Fermi level would lie over 0.5 eV beyond the gap, which wasn't calculated."]}, "run_times": {"this_property": ["r²SCAN single point, 2 runs (16 atoms): 27 s (36 k-points) and 38 s (96 k-points) on 4 vCPUs (AMD EPYC).", "r²SCAN single point with band energies (16 atoms, 72 k-points, bands at 93 k-points): 34 s on 16 vCPUs (AMD EPYC).", "r²SCAN single point with band energies (16 atoms, 72 k-points, bands at 4 k-points): 43 s on 4 vCPUs (AMD EPYC).", "r²SCAN+SOC single point with band energies, 4 runs (16 atoms, 48 k-points): from 45 s (bands at 26 k-points) to 76 s (bands at 61 k-points) on 16 vCPUs (AMD EPYC), summing to 3.7 min.", "r²SCAN+SOC single point with band energies, 2 runs (16 atoms, 48 k-points): 4.7 min (bands at 159 k-points) and 16 min (bands at 158 k-points) on 16 vCPUs (Intel Xeon).", "BoltzTraP2, band interpolation and Boltzmann transport, 3 runs (16 atoms, 18 bands): from 21 s (433 irreducible k-points) to 29 s (333 irreducible k-points) on 4 vCPUs (AMD EPYC), summing to 78 s.", "BoltzTraP2, band interpolation and search for valleys (16 atoms, 18 bands, 122 irreducible k-points): 5 s on 4 vCPUs (AMD EPYC).", "Together these used 6.8 vCPU-hours."]}}